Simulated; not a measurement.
{"formula": "LaFe2SnO6", "space_group": "P1", "property": "magnetic ground state among collinear orders", "method": {"name": "r²SCAN+U (U = 2.5 eV on Fe)", "program": "dft", "known_error": "On oxides and halides with a U in our tests, it told rightly whether a magnet has a net moment or is an antiferromagnet in 158 of 184, missed measured ordered moments by 0.3 μB on average, and gave an order to 10 of 11 that really have none. Its competing phases and elements may have used any of our builds. Put on one zero, their energies agreed within 0.13 meV per atom in nine of ten, but about one magnetic run in fifty ended in another state."}, "notes": ["The moments are spins alone, and a site's is that within a sphere whose radius is about 0.4 of its atom's shortest bond.", "A label such as Fe1 counts that element's sites, in the structure's order.", "The values with spin–orbit coupling rest on a further run, with no atom moved and the spins started along c. All the others leave it out.", "In our tests on oxides, the gap in r²SCAN with a U missed measured ones by 0.5 eV on average, and was about as often too wide as too narrow."], "caution": "Some of these results are doubtful; see the notes after them.", "structure": {"cell": {"a": 5.412, "b": 5.415, "c": 5.744, "alpha": 116.78, "beta": 91.15, "gamma": 119.84}, "sites": [["La", "1a", 0, 0, 0], ["Fe", "1a", 0.2243, 0.4511, 0.6675], ["Fe", "1a", 0.7428, 0.4782, 0.1989], ["Sn", "1a", 0.5261, 0.0558, 0.572], ["O", "1a", 0.1273, 0.5861, 0.397], ["O", "1a", 0.3912, 0.3307, 0.8762], ["O", "1a", 0.4425, 0.2806, 0.4021], ["O", "1a", 0.5481, 0.9327, 0.8683], ["O", "1a", 0.8255, 0.967, 0.4013], ["O", "1a", 0.9435, 0.4932, 0.8649]], "relaxed_in": "r²SCAN+U (U = 2.5 eV on Fe)", "starting_structure": "a calculated one from the Alexandria database"}, "values": {"magnetic_order": "ferrimagnetic", "kind_of_order_is_decided_in_this_method": true, "net_moment_μB_per_formula_unit": 1.0, "magnetisation_T": 0.094, "site_moments_μB": {"Fe1": 3.92, "Fe2": -3.36, "O2": 0.09, "O3": 0.05, "O4": 0.1, "O5": 0.06, "O6": 0.1}, "with_spin_orbit": {"sizes_of_spin_moments_μB": {"Fe": {"from": 3.36, "to": 3.91}}, "net_spin_moment_μB_per_formula_unit": 1.0}, "without_it_on_the_same_k_points": {"sizes_of_spin_moments_μB": {"Fe": {"from": 3.36, "to": 3.92}}, "net_spin_moment_μB_per_formula_unit": 1.0}, "list_of_orders": [{"order": "the ground state's order (spins opposed in all of the Fe1–Fe2 pairs at 3.81 Å, all at 3.88 Å, all at 3.91 Å and all at 4.04 Å)", "energy_meV_per_magnetic_atom": -84}, {"order": "spins opposed in all of the Fe1–Fe2 pairs at 3.81 Å, all at 3.88 Å, none at 3.91 Å and all at 4.04 Å", "energy_meV_per_magnetic_atom": -65}, {"order": "spins opposed in all of the Fe1–Fe2 pairs at 3.81 Å, none at 3.88 Å, all at 3.91 Å and all at 4.04 Å", "energy_meV_per_magnetic_atom": -61}, {"order": "spins opposed in none of the Fe1–Fe2 pairs at 3.81 Å, none at 3.88 Å, none at 3.91 Å and all at 4.04 Å", "energy_meV_per_magnetic_atom": -56}, {"order": "parallel spins", "energy_meV_per_magnetic_atom": 0}]}, "ground_state": {"method": "r²SCAN+U", "program": "dft", "energy_above_hull_meV_per_atom": 86}, "notes_on_the_results": {"notes": ["By their coarse meshes of k-points, the list's energies can be several meV off.", "The lowest calculated mixture of competing phases rests on the fitted energy of Fe, with which that metal's compounds are usually off by 0.1 eV for each of its atoms, and seldom by over 0.3. Alloys and other metal-rich compounds of Fe are left out in r²SCAN+U, and one of them might lower the mixture.", "Spins are opposed in all of the Fe1–Fe2 pairs at 3.81 Å and in all at 3.88 Å. The pairs that O bridges at over 140° are Fe–O–Fe at 4.01 to 4.12 Å (150 to 151°), all opposed.", "This is the lowest state found from 17 collinear starts. The list's distances and energies, per Fe, are from rougher runs with fewer k-points, on the structure relaxed from parallel spins. With the two compared states relaxed and with the full k-points, this state lies 88 meV per Fe below parallel spins. The list leaves out further states, from −53 up.", "The electrons with a U may settle in several states, and this is the lowest that a search found in this cell."]}}